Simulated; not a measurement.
{"formula": "K3NaH4", "space_group": "Cmmm", "property": "refractive index and optical absorption", "method": {"name": "r²SCAN by independent particles, moved to HSE06's gap, without excitons, local fields, phonons or spin–orbit coupling", "program": "dft", "known_error": "In our tests on 54 crystals with direct gaps over 1.2 eV, it missed the refractive index measured below the gap by 3% on average, while Abbe numbers were about a quarter too high, and absorption near the edge was often only half the measured."}, "notes": ["The remaining notes are on the crystal's structure and ground state.", "The gap in r²SCAN is typically 20 to 30% too narrow, by our tests."], "structure": {"cell": {"a": 7.746, "b": 10.899, "c": 3.865}, "sites": [["K", "2a", 0, 0, 0], ["K", "4f", 0.25, 0.25, 0.5], ["Na", "2b", 0.5, 0, 0], ["H", "4h", 0.2663, 0, 0.5], ["H", "4i", 0, 0.2621, 0]], "relaxed_in": "r²SCAN", "starting_structure": "a calculated one from the Alexandria database"}, "values": {"refractive_index_at_long_wavelengths": 1.6, "electronic_permittivity": 2.57, "refractive_index_at_589_nm": 1.65, "birefringence_at_long_wavelengths": 0.002, "birefringence_at_589_nm": 0.003, "abbe_number": 18, "onset_of_direct_absorption_at_1_per_μm_eV": 4.23, "onset_above_band_gap_eV": 0.17, "onset_of_direct_absorption_at_10_per_μm_eV": 4.53, "direct_absorption_at_589_nm_per_μm": 0, "efficiency_of_an_ideal_solar_cell_0.5_μm_thick_by_direct_absorption_percent": 0.0}, "ground_state": {"method": "r²SCAN", "program": "dft", "energy_above_hull_meV_per_atom": 30, "magnetic_order": "none"}, "notes_on_the_results": {"notes": ["Every transition is moved up by 0.60 eV, which makes the least direct gap 4.19 eV, as in HSE06. The band gap in HSE06 is 4.06 eV, and without phonons nothing is absorbed between the two.", "The transition across r²SCAN's least direct gap, at Γ, is weak: its Kane energy 2|p|²/m is 0.90 eV, as a mean over polarisations (0.00 along a, 2.7 along b and 0.00 along c). The first transition at that point whose mean Kane energy is 1 eV or more lies 0.15 eV higher.", "Some polarisation reaches 1 per μm at 4.20 eV, and at 4.37 eV all of them do, a spread of 0.17 eV. By axis, it is first reached at 4.33 eV along a, 4.20 eV along b and 4.37 eV along c.", "Up to 11 eV, the mean ε₂, smoothed by 0.1 eV, has peaks of 4.7 at 6.6 eV and 2.7 at 9.3 eV.", "The onsets share the error of HSE06's gap. In our tests on crystals other than halides to which it gave 4 to 6 eV, HSE06 missed 14 measured band gaps by 0.4 eV on average, nearly always too narrow, and 28 edges of absorption by as much, either way."]}, "run_times": {"this_property": ["HSE06 single point with band energies (8 atoms, 45 k-points, bands at 6 k-points): 15 s on 16 vCPUs (Intel Xeon).", "r²SCAN single point with independent-particle optics (8 atoms, 120 k-points, 60-point k-mesh for the optics, 52 bands, k·p interpolation between the k-points): 29 s on 4 vCPUs (Intel Xeon).", "r²SCAN single point with independent-particle optics (8 atoms, 120 k-points, 1 k-point for the optics, 18 empty bands): 8 s on 4 vCPUs (Intel Xeon).", "Together these used 6.5 vCPU-minutes."]}}